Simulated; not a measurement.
{"formula": "Ca3PtZn3", "space_group": "C2/m", "property": "surface energy and work function", "of": {"face": "(0 0 1)", "termination": "Zn, with CaPt at 1.16 Å beneath it as cut"}, "method": {"name": "r²SCAN on a slab", "program": "dft", "known_error": "In our r²SCAN tests, work functions were 0.2 eV too low on average and up to 0.7 (37 faces of 16 crystals), and five elements' mean surface energies within 21% of measurement; compounds' are untested."}, "notes": ["The surface stress is rough: in our test on one face of a metal, it went from 0.8 to 1.9 N/m with the mesh and the thickness.", "The slab is bare and stoichiometric. A learned potential (PET-OMat) chose its cut and starting positions, from which r²SCAN relaxed it. A reconstruction may have been missed, and no other thickness was tried.", "The values leave out spin–orbit coupling."], "values": {"surface_energy_J_per_m2": 0.81, "work_function_eV": 3.59, "tensile_surface_stress_averaged_over_directions_N_per_m": 0.5, "outer_atoms_move_out_from_slab_middle_A": {"Zn": -0.2}}, "structure": {"cell": {"a": 10.751, "b": 4.238, "c": 15.114, "beta": 106.97}, "sites": [["Ca", "4i", 0.0256, 0, 0.3872], ["Ca", "4i", 0.1113, 0, 0.9216], ["Ca", "4i", 0.2518, 0, 0.2412], ["Pt", "4i", 0.2679, 0, 0.6179], ["Zn", "4i", 0.3393, 0, 0.4648], ["Zn", "4i", 0.4054, 0, 0.9231], ["Zn", "4i", 0.4533, 0, 0.7681]], "relaxed_in": "r²SCAN", "starting_structure": "a calculated one from the Alexandria database", "slab": {"atoms": 14, "thickness_A": 14.5, "surface_cell": {"a": 4.24, "b": 5.78, "gamma": 111.5}}}, "ground_state": {"method": "r²SCAN", "program": "dft", "energy_above_hull_meV_per_atom": 34, "magnetic_order": "none"}, "notes_on_the_results": {"notes": ["The cut breaks 17.6 Ca–Zn (3.11 Å), 13.2 Zn–Zn (3.24 to 3.31 Å), 8.8 Pt–Zn (2.64 Å) and 4.4 Ca–Ca (3.61 Å) bonds per nm², for the two new faces together."]}, "run_times": {"this_property": ["The learned potential PET-OMat, first guess at the structure, which DFT may not use (14 atoms): 10 s on 4 vCPUs (AMD EPYC).", "The learned potential PET-OMat, screening and relaxations of candidate slabs, 3 runs (at most 112 atoms): from 28 s (1 face) to 4.1 min (15 faces) on 16 vCPUs (AMD EPYC), summing to 5.4 min.", "r²SCAN relaxation in a fixed cell, 3 runs (cell with vacuum, 4 steps): from 32 s (14 atoms, 81 k-points) to 3.2 min (28 atoms, 27 k-points) on 16 vCPUs, summing to 5.1 min.", "r²SCAN single point, 6 runs: from 19 s (14 atoms, 169 k-points, cell with vacuum) to 2.0 min (14 atoms, 845 k-points) on 16 vCPUs, summing to 6.0 min.", "Together these used 4.4 vCPU-hours.", "These runs were for 3 cuts of its faces together."]}}